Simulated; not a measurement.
{"formula": "InAs", "space_group": "F-43m", "property": "the bulk modulus, at the volume where the RPA's energy is least", "method": {"name": "the RPA on the bulk modulus, starting from the crystal as relaxed in r²SCAN+rVV10", "program": "VASP 6.6.1; our DFT code", "by_quantity": ["bulk modulus: RPA"], "in_general": "Exact exchange plus correlation in the random-phase approximation (RPA), on r²SCAN's orbitals, at five volumes, without vibrations. The ground state's own method gives the curve's shape. Against measurements listed by Goldzak et al. (2022) and Levämäki et al. (2014), it missed on average by 2% for seven simple insulators, 4% for ten nonmagnetic transition metals and 7% for five soft metals. r²SCAN missed by 3, 8 and 6%. VASP gives the exchange and correlation energies, or our DFT code for a soft metal, and in a check the other repeats them. Our own scripts choose the cells, combine and extrapolate the runs, and fit the curve.", "caveats": ["The error is judged from the energies' scatter and their changes with the settings, and from the error of the volume, on which a modulus depends steeply. It leaves out the RPA's own error."]}, "notes": ["VASP calculated the energy by the RPA, with exact exchange, on r²SCAN's orbitals, at 23.03, 25.46, 28.13, 31.09 and 34.36 Å³ per atom.", "The error is judged from the energies' scatter and their changes with the settings, and from the error of the volume, on which a modulus depends steeply. It leaves out the RPA's own error. The calculations went as far as 216 k-points."], "caution": "Some of these results are doubtful; see the notes after them.", "values": {"bulk_modulus_by_the_RPA_in_GPa": 60}, "structure": {"cell": {"a": 6.083}, "sites": [["In", "4a", 0, 0, 0], ["As", "4c", 0.25, 0.25, 0.25]], "relaxed_in": "r²SCAN+rVV10", "starting_structure": "a measured one from the Crystallography Open Database"}, "notes_on_the_results": {"notes": ["Bulk modulus by the RPA: 60 ± 7 GPa, at zero pressure and without vibrations. That is at 28.33 Å³ per atom, where its energy is least.", "From the same cells r²SCAN+rVV10 gives 60 GPa, at its own 28.13 Å³ per atom.", "At those volumes the RPA's energy lies 276, 69, 0, 45 and 168 meV per atom above the lowest of them, and r²SCAN+rVV10's figures are 251, 57, 0, 48 and 176.", "r²SCAN+rVV10's curve is scaled and tilted to fit the RPA's energies, which scatter about it by 1.7 meV per atom. The symmetry is kept, so nothing here tests whether the crystal is stable.", "The correlation of the outer core of arsenic is left out. In our earlier tests, on PBE's orbitals, that left the volume too large by 0.7% in AlP, 1.1% in AlN and 2.5% in AlAs, and the error allows for it."], "on_the_method": {"caveats": ["The correlation of the outer core of arsenic is left out. In our earlier tests, on PBE's orbitals, that left the volume too large by 0.7% in AlP, 1.1% in AlN and 2.5% in AlAs, and the error allows for it."], "uncertainty_of_the_calculation": {"bulk modulus": "6.6 GPa"}}}, "run_times": {"this_calculation": ["Our DFT code, r²SCAN+rVV10 relaxation in a fixed cell, 5 runs (2 atoms, 9×9×9 k-mesh, 1 step): 5 to 12 s each on 4 vCPUs (Intel Xeon), summing to 38 s."]}}